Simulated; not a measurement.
{"formula": "MgGe2VO6", "space_group": "P2_1/c", "property": "refractive index and optical absorption", "method": {"name": "r²SCAN+U by independent particles, moved to HSE06's gap, without excitons, local fields, phonons or spin–orbit coupling", "program": "dft", "known_error": "We have no test on magnets, and in our tests on 54 other crystals with direct gaps over 1.2 eV, it missed the refractive index measured below the gap by 3% on average."}, "notes": ["HSE06 can hold up moments and open a false gap in a compound that is really a metal, as many with one d electron or a mixed valence are.", "The onsets share the error of HSE06's gap. In our tests on seven magnetic oxides of Ti or V, HSE06's gap was 0.9 to 2.2 eV wider than the measured one.", "The remaining notes are on the crystal's structure and ground state.", "In our tests on oxides, the gap in r²SCAN with a U missed measured ones by 0.5 eV on average, and was about as often too wide as too narrow.", "r²SCAN+U can choose the wrong magnetic order, or give one to a crystal that really has none."], "caution": "Some of these results are doubtful; see the notes after them.", "values": {"refractive_index_at_long_wavelengths": 1.86, "electronic_permittivity": 3.44, "refractive_index_at_589_nm": 1.88, "refractive_index_at_589_nm_by_polarisation": {"along b": 1.86, "nearly perpendicular to the ab plane": 1.86, "at 3° from a": 1.9}, "birefringence_at_long_wavelengths": 0.044, "birefringence_at_589_nm": 0.04, "abbe_number": null, "onset_of_direct_absorption_at_1_per_μm_eV": 1.68, "onset_above_band_gap_eV": 0.31, "onset_of_direct_absorption_at_10_per_μm_eV": 5.39, "direct_absorption_at_589_nm_per_μm": 1.6, "efficiency_of_an_ideal_solar_cell_0.5_μm_thick_by_direct_absorption_percent": 22.2}, "structure": {"cell": {"a": 9.835, "b": 9.068, "c": 5.356, "beta": 104.25}, "sites": [["Mg", "4e", 0.2418, 0.0125, 0.4472], ["Ge", "4e", 0.059, 0.1602, 0.8342], ["Ge", "4e", 0.4567, 0.1558, 0.2561], ["V", "4e", 0.246, 0.6617, 0.4561], ["O", "4e", 0.1123, 0.1788, 0.1811], ["O", "4e", 0.1243, 0.6571, 0.7419], ["O", "4e", 0.1407, 0.0149, 0.729], ["O", "4e", 0.3611, 0.6548, 0.17], ["O", "4e", 0.3704, 0.5094, 0.6996], ["O", "4e", 0.3876, 0.2063, 0.5247]], "relaxed_in": "r²SCAN+U (U = 1 eV on V)", "starting_structure": "a calculated one from the Materials Project"}, "ground_state": {"method": "r²SCAN+U", "program": "dft", "energy_above_hull_meV_per_atom": 53, "magnetic_order": "antiferromagnetic"}, "notes_on_the_results": {"notes": ["Every transition is moved up by 0.85 eV, which makes the least direct gap 1.37 eV, as in HSE06. That is also its band gap.", "The transition across r²SCAN+U's least direct gap, at Γ, is weak: its Kane energy 2|p|²/m is 0.01 eV, as a mean over polarisations. No transition at that point up to 3.0 eV higher has a mean Kane energy of 1 eV.", "Direct absorption that is under 1 per μm, but can still matter in a thick piece, begins at the least direct gap of 1.37 eV.", "Some polarisation reaches 1 per μm at 1.45 eV, and at 2.58 eV all of them do, a spread of 1.13 eV. The first polarisation lies along b and the last perpendicular to the ab plane, 90° apart. In between, the strongest absorption falls back to 1.9 per μm, at 2.34 eV.", "Up to 8 eV, the mean ε₂, smoothed by 0.1 eV, has peaks of 0.30 at 3.2 eV and 0.38 at 4.3 eV.", "Light of 589 nm lies above the direct gap, so the index there is the real part of a complex one, which we haven't tested and which can change fast with the wavelength. The mean index doesn't rise from 656 nm to 486, where it is 1.89 and 1.89, so it has no Abbe number.", "Sunlight (AM1.5G) offers 34.0 mA/cm² above the band gap of 1.37 eV, of which a film 500 nm thick on a mirror, with no reflection at its front, absorbs 22.8. With only the radiative loss of a perfect absorber with that gap, a film's efficiency would be 22.2%. That is as uncertain as the absorption near the edge.", "The shift exceeds the gap that it corrects, so the strength of the absorption near the edge is uncertain. Where that absorption is strong, the index is uncertain too, even at long wavelengths. In a magnet one shift for all transitions is crude, and those within an ion's own shell, which colour many such crystals, are missing.", "The remaining notes are on the crystal's structure and ground state.", "Another structure of this formula, one from the Materials Project in space group C2/c, lies 12 meV per atom below the crystal."]}, "run_times": {"this_property": ["HSE06 single point with band energies (40 atoms, 20 k-points, bands at 6 k-points, spin-polarised): 80 s on 32 vCPUs (AMD EPYC).", "r²SCAN+U single point with independent-particle optics (40 atoms, 84 k-points, 300 bands, k·p interpolation between the k-points, spin-polarised): 3.4 min on 16 vCPUs (AMD EPYC).", "r²SCAN+U single point with independent-particle optics (40 atoms, 84 k-points, 1 k-point for the optics, 70 empty bands, spin-polarised): 2.6 min on 16 vCPUs (AMD EPYC).", "Together these used 2.3 vCPU-hours."]}}